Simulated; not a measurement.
{"formula": "MgAgAu", "space_group": "Imm2", "property": "orbital make-up of the electronic states", "method": {"name": "r²SCAN, with Löwdin's projections of the states", "program": "our DFT code", "known_error": "In our tests on 61 crystals, our DFT code and VASP agreed within 0.05 eV on a centre and 1 point on a share nine times in ten, but another choice of orbitals often changes a share by 10 to 60% of itself, and typically moves a centre by 0.1 eV, or by 0.3 for an early metal's d and 0.7 for a metal's p."}, "notes": ["Our DFT code projects the states on free atoms' orbitals, made orthogonal by Löwdin's method, and our own script averages over energy, so counts and shares are approximate.", "A shell's centre is the mean energy of the middle 80% of its filled states, over all its element's atoms, and its marks are the means around their 10% and 90% points. Its count includes its share of the bonds, so a formally empty shell has one too.", "Energies are from the Fermi level, and states are counted down to −12 eV. A shell may have gaps between its marks, so its centre is a mean and needn't be a level. Weight in a distant band can pull a mark far out, and the centre too.", "Densities of states are of both spins, and are converged to about 5%, except beside narrow peaks and in dips. Those at the Fermi level are averaged over about 0.1 eV, so beside a steep edge they take in its tail.", "These states are calculated without spin–orbit coupling, which would split Au 5d."], "caution": "Some of these results are doubtful; see the notes after them.", "structure": {"cell": {"a": 3.246, "b": 3.608, "c": 8.999}, "sites": [["Mg", "2a", 0, 0, 0], ["Ag", "2a", 0, 0, 0.3311], ["Au", "2a", 0, 0, 0.6564]], "relaxed_in": "r²SCAN", "starting_structure": "a calculated one from the Alexandria database"}, "values": {"filled_shells": {"Ag 4d": {"electrons_per_atom": 9.9, "centre_eV": -5.04, "lower_mark_eV": -6.2, "upper_mark_eV": -3.6}, "Au 5d": {"electrons_per_atom": 9.8, "centre_eV": -4.71, "lower_mark_eV": -6.1, "upper_mark_eV": -3.4}}, "states_at_the_fermi_level_per_eV_per_atom": 0.29, "mean_states_per_eV_per_atom_in_ranges_from_the_fermi_level": {"−1.5 to 0 eV": 0.28, "−0.3 to 0 eV": 0.3, "0 to 0.3 eV": 0.29, "0 to 1.5 eV": 0.27}, "shares_at_the_fermi_level_percent": {"Au 5d": 6, "Ag 4d": 4, "the rest": 91}, "states_at_the_fermi_level_per_eV_per_atom_of_its_element": {"Ag 4d": 0.032, "Au 5d": 0.049}}, "ground_state": {"method": "r²SCAN", "program": "our DFT code", "energy_above_hull_meV_per_atom": 72, "magnetic_order": "none"}, "notes_on_the_results": {"notes": ["Within 1.5 eV of the Fermi level the density of states, per eV and atom and averaged over about 0.1 eV, is highest (0.30) at −0.10 eV. Within 1.5 eV of the Fermi level it is lowest (0.20) at the upper end of that range.", "The rest of the states lies in shells that aren't named, such as most elements' outer s, or in no orbital, as between the atoms. At the Fermi level it is so large that the named shells are a poor description. Most metals' empty p shells aren't projected on, so their neighbours' counts and shares take in part of that weight.", "The remaining notes are on the crystal's structure and ground state.", "Another structure of this formula, one from Alexandria in space group Cmcm, lies 34 meV per atom below the crystal."]}, "run_times": {"this_property": ["Our DFT code, r²SCAN single point with density of states (3 atoms, 12×12×12 k-mesh, 21×21×21 k-mesh for the density of states): 11 s on 16 vCPUs (AMD EPYC)."]}}